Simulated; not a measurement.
{"formula": "Cs2BaCl4", "space_group": "Pbam", "property": "relaxed structure and formation energy", "method": {"name": "r²SCAN+rVV10", "program": "dft"}, "notes": ["A learned potential took the relaxation's first steps, and DFT finished it. No distortion of lower symmetry was looked for, except any that an order of spins or orbitals brings, so the crystal may be unstable against one.", "The hull is built from a list of measured and predicted phases of these elements, in the same method. Most of those were relaxed by a learned potential and then loosely by DFT, which in a few left the potential's cell as it was.", "A label such as Cl1 counts that element's sites, in the structure's order.", "The formation energy is relative to bcc Cs, bcc Ba and Cl₂ molecules.", "The gap of a halide in r²SCAN+rVV10 is typically 25 to 35% too narrow, by our tests."], "values": {"formation_energy_eV_per_atom": -2.584, "energy_above_hull_meV_per_atom": 52, "cohesive_energy_eV_per_atom": 3.87, "band_gap_eV": 5.41, "gap_is_direct": true, "least_direct_gap_eV": 5.41, "density_g_per_cm3": 3.31, "volume_Å3_per_atom": 39.09, "magnetic_order": "none", "dimensions_of_bonding": 3, "is_polar": false, "nearest_neighbours_Å": {"Ba–Cl": 3.01, "Cs–Cl": 3.41}, "neighbours": {"Cs": "7 Cl at 3.41 to 3.74 Å", "Ba": "6 Cl (2 at 3.01 and 4 at 3.11 Å) [BaCl₆ octahedron, angles 77 to 103°]", "Cl1": "2 Ba at 3.11 Å (103° apart) and 3 Cs (1 at 3.49, 1 at 3.58 and 1 at 3.74 Å)", "Cl2": "1 Ba at 3.01 Å and 4 Cs (2 at 3.41 and 2 at 3.42 Å)"}, "lowest_mixture_of_other_formulas": [{"formula": "CsCl", "space_group": "Pm-3m", "share_of_atoms": 0.571, "formation_energy_eV_per_atom": -2.341, "structure_is_from": "the Materials Project"}, {"formula": "BaCl2", "space_group": "Pnma", "share_of_atoms": 0.429, "formation_energy_eV_per_atom": -3.03, "structure_is_from": "the Materials Project"}], "energy_above_that_mixture_meV_per_atom": 52}, "measured": ["Measured on Cs2BaCl4 (I-43d): density 3.75 g/cm³ (Eu-doped)."], "structure": {"cell": {"a": 8.497, "b": 13.223, "c": 4.871}, "sites": [["Cs", "4g", 0.0706, 0.3198, 0], ["Ba", "2b", 0, 0, 0.5], ["Cl", "4g", 0.212, 0.0517, 0], ["Cl", "4h", 0.1506, 0.7937, 0.5]], "relaxed_in": "r²SCAN+rVV10", "before_relaxation": {"source": "a calculated one from the Alexandria database", "space_group": "Pbam", "cell": {"a": 8.577, "b": 14.212, "c": 4.864}, "sites": [["Cs", "4g", 0.0702, 0.3205, 0], ["Ba", "2b", 0, 0, 0.5], ["Cl", "4g", 0.2202, 0.0447, 0], ["Cl", "4h", 0.1392, 0.8022, 0.5]]}}, "notes_on_the_results": {"notes": ["Through its 6 Cl, Ba shares edges with 2 Ba. That count leaves out Cs.", "Another structure of this formula, one from the Materials Project in space group I-42d, lies 21 meV per atom below the crystal. That structure has a formation energy of −2.605 eV per atom and 33.5 Å³ per atom, and is listed with 14 atoms in its primitive cell. On its own mesh of k-points, that structure's gap is 5.8 eV in r²SCAN+rVV10.", "No moments survive from a start with parallel spins.", "The band gap is direct, at Γ."], "on_the_method": {"known_error": "On compounds with a large volume per atom in our tests, it missed measured formation enthalpies by 0.06 eV per atom and volumes by 1.7% on average. Its competing phases and elements may have used any of our builds. Put on one zero, their energies agreed within 0.13 meV per atom in nine of ten, but about one magnetic run in fifty ended in another state."}}, "run_times": {"relaxation_and_ground_state": ["The learned potential PET-MAD, first guess at the structure, which DFT may not use (14 atoms): 14 s on 4 vCPUs (Intel Xeon).", "r²SCAN+rVV10 single point (14 atoms, 24 k-points, spin-polarised): 27 s on 4 vCPUs (Intel Xeon).", "r²SCAN+rVV10 relaxation, 2 runs (14 atoms): 6 s (72 k-points, 2 steps) and 14 s (24 k-points, 6 steps) on 16 vCPUs.", "r²SCAN+rVV10 single point with band energies (14 atoms, 24 k-points, bands at 54 k-points): 16 s on 16 vCPUs (Intel Xeon).", "r²SCAN+rVV10 single point with band energies (14 atoms, 24 k-points, bands at 4 k-points): 20 s on 4 vCPUs (Intel Xeon).", "Together these used 14 vCPU-minutes."]}}